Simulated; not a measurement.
{"formula": "CuScZrSe4", "space_group": "Imma", "property": "Seebeck coefficient against doping and temperature", "of": {"carriers": "holes"}, "method": {"name": "Boltzmann equation at a constant relaxation time, on HSE06's bands with spin–orbit coupling, as our own script fitted them to its levels and r²SCAN's", "program": "The DFT code and BoltzTraP2 26.3.1", "known_error": "In our tests on five undoped semimetals at 300 K, it had the wrong sign in two, and missed the measured coefficients by 8 to 79 μV/K, while it gave another, Fe₂VAl, a false gap of about 1 eV. In later tests with the DFT code on ScAs and WSi₂, whose bands overlap by over 1 eV, it had the right signs, and missed their small coefficients by up to 7 μV/K. In our tests on 16 doped crystals with gaps under 1 eV in r²SCAN, it missed 66 measured coefficients by 20 μV/K in the median, and nine in ten by under 70."}, "notes": ["BoltzTraP2 interpolated the bands from 112 k-points that symmetry leaves distinct, and misses further points near the edges by about 1 meV.", "The undoped values hang on the gap, and the coefficient above all on the assumption that electrons and holes have the same relaxation time. At 300 K they hold only for a perfect crystal, since a real one's defects can outnumber so few carriers.", "Each mass is that of one parabolic band with as many holes and the same conductivity or Seebeck coefficient. Those are of the holes alone, and count the undoped crystal's own among them.", "The values without an axis are for grains of all orientations side by side.", "While one sign of carrier conducts, the coefficient depends on how the relaxation time changes with energy, and not on its length. The second set of values has scattering in proportion to the density of states, which in doped crystals missed measurements by more, nearly always falling short, and sometimes had the wrong sign.", "Doping only moves the Fermi level in the static crystal's bands, which is crude at 10²¹ per cm³. Phonon drag and polarons are left out, and whether the crystal can be so doped or so heated isn't calculated.", "The remaining notes are on the crystal's structure and ground state.", "r²SCAN puts Cu's and Ag's filled d levels too high, so such a compound's gap is typically 0.6 to 1.1 eV too narrow, and can close."], "caution": "Some of these results are doubtful; see the notes after them.", "structure": {"cell": {"a": 7.717, "b": 7.732, "c": 10.929}, "sites": [["Cu", "4e", 0, 0.25, 0.6205], ["Sc", "4a", 0, 0, 0], ["Zr", "4c", 0.25, 0.25, 0.25], ["Se", "8h", 0, 0.0046, 0.2488], ["Se", "8i", 0.2437, 0.25, 0.0044]], "relaxed_in": "r²SCAN", "starting_structure": "a calculated one from the Alexandria database"}, "values": {"net_doping_per_cm3": [1e+18, 1e+19, 1e+20, 1e+21], "seebeck_coefficient_microvolt_per_K": {"300 K": [413, 227, 93, 31], "600 K": [156, 323, 163, 62], "900 K": [10, 214, 215, 91]}, "seebeck_coefficient_with_scattering_by_density_of_states_microvolt_per_K": {"300 K": [324, 149, 48, 6], "600 K": [-115, 215, 97, 15], "900 K": [-142, -10, 130, 28]}, "seebeck_coefficient_by_axis_microvolt_per_K": {"a": {"300 K": [400, 216, 91, 31], "600 K": [188, 318, 160, 63], "900 K": [10, 216, 213, 92]}, "b": {"300 K": [430, 238, 92, 31], "600 K": [90, 323, 164, 62], "900 K": [-41, 177, 215, 91]}, "c": {"300 K": [415, 230, 96, 32], "600 K": [196, 329, 166, 63], "900 K": [74, 252, 218, 91]}}, "conductivity_over_relaxation_time_1e18_per_ohm_m_s": {"300 K": [0.067, 0.65, 5.4, 39], "600 K": [0.13, 0.57, 5.1, 39], "900 K": [0.64, 0.78, 4.8, 38]}, "conductivity_over_relaxation_time_by_axis_1e18_per_ohm_m_s": {"a": {"300 K": [0.078, 0.72, 5.6, 39], "600 K": [0.13, 0.61, 5.3, 39], "900 K": [0.64, 0.8, 4.9, 38]}, "b": {"300 K": [0.059, 0.59, 5.2, 38], "600 K": [0.14, 0.54, 4.9, 38], "900 K": [0.72, 0.8, 4.6, 37]}, "c": {"300 K": [0.064, 0.62, 5.4, 40], "600 K": [0.12, 0.56, 5.2, 40], "900 K": [0.56, 0.75, 4.9, 39]}}, "undoped_seebeck_coefficient_microvolt_per_K": {"300 K": -122, "600 K": -46, "900 K": -20}, "undoped_seebeck_coefficient_with_scattering_by_density_of_states_microvolt_per_K": {"300 K": -386, "600 K": -221, "900 K": -150}, "undoped_seebeck_coefficient_by_axis_microvolt_per_K": {"a": {"300 K": -18, "600 K": -12, "900 K": -20}, "b": {"300 K": -235, "600 K": -111, "900 K": -68}, "c": {"300 K": -97, "600 K": -1, "900 K": 45}}, "undoped_conductivity_over_relaxation_time_1e18_per_ohm_m_s": {"300 K": 0.0024, "600 K": 0.13, "900 K": 0.64}, "undoped_conductivity_over_relaxation_time_by_axis_1e18_per_ohm_m_s": {"a": {"300 K": 0.0023, "600 K": 0.12, "900 K": 0.64}, "b": {"300 K": 0.0026, "600 K": 0.15, "900 K": 0.73}, "c": {"300 K": 0.0022, "600 K": 0.12, "900 K": 0.56}}, "undoped_carriers_of_each_sign_per_cm3": {"300 K": 1.3e+16, "600 K": 8.9e+17, "900 K": 5.2e+18}, "fermi_level_below_the_valence_band_top_eV": {"300 K": [-0.05, 0.02, 0.12, 0.42], "600 K": [-0.15, -0.05, 0.1, 0.41], "900 K": [-0.19, -0.13, 0.06, 0.39]}, "conductivity_mass_in_electron_masses": {"300 K": [0.42, 0.44, 0.52, 0.72], "600 K": [0.5, 0.5, 0.55, 0.73], "900 K": [0.56, 0.56, 0.59, 0.74]}, "seebeck_mass_in_electron_masses": {"300 K": [0.54, 0.56, 0.71, 1.0], "600 K": [0.66, 0.67, 0.75, 1.1], "900 K": [0.76, 0.76, 0.81, 1.1]}, "highest_power_factor_over_relaxation_time_1e10_W_per_m_K2_s": {"300 K": 4.7, "600 K": 15, "900 K": 32}, "doping_at_that_power_factor_per_cm3": {"300 K": 1e+20, "600 K": 1e+21, "900 K": 1e+21}, "seebeck_coefficient_at_that_power_factor_microvolt_per_K": {"300 K": 93, "600 K": 62, "900 K": 91}, "with_a_coefficient_of_at_least_100_microvolt_per_K": {"highest_power_factor_over_relaxation_time_1e10_W_per_m_K2_s": {"300 K": 4.7, "600 K": 15, "900 K": 31}, "doping_at_that_power_factor_per_cm3": {"300 K": 8e+19, "600 K": 2e+20, "900 K": 8e+20}, "seebeck_coefficient_at_that_power_factor_microvolt_per_K": {"300 K": 102, "600 K": 118, "900 K": 101}}, "gap_of_these_bands_eV": 0.31}, "ground_state": {"method": "r²SCAN", "program": "dft", "energy_above_hull_meV_per_atom": 0, "magnetic_order": "none"}, "notes_on_the_results": {"notes": ["The bands are r²SCAN's, corrected by a fit to HSE06's own levels at 48 k-points. Near the edges the fit misses a point that is left out of it by about 8 meV, on average.", "The bands have a gap of 0.31 eV, against an overlap of 0.04 eV in r²SCAN with spin–orbit coupling.", "Within 0.3 eV of their top, the valence bands have maxima at Γ (one valley) and at Γ (one valley, 0.03 eV lower).", "If the real crystal has a gap, even HSE06 may leave it too narrow or closed, since the structure was relaxed without one, which can move the bonds that set it.", "The undoped crystal's own electrons and holes change the coefficient by 10 μV/K or more up to 10¹⁹ per cm³ at 600 K and up to 10¹⁹ at 900 K, and the second set's often at heavier doping and lower temperature too. Those values hang on the gap, and on giving electrons and holes the same relaxation time.", "The highest power factor is sought among the dopings of 10¹⁷ to 10²¹ per cm³ that give the coefficient the carriers' own sign, and leave the Fermi level within 0.5 eV of the gap. At 600 and 900 K it is still rising at one of those limits. At 300, 600 and 900 K its coefficient is under 100 μV/K in size, so the carriers' own conduction of heat would leave a poor thermoelectric."]}, "run_times": {"this_property": ["r²SCAN+SOC single point with band energies, 7 runs (14 atoms, 192 k-points): from 42 s (bands at 6 k-points) to 99 s (bands at 39 k-points) on 16 vCPUs (Intel Xeon), summing to 7.5 min.", "Gaussian-process model of a hybrid's correction to the bands, 4 runs: 1 to 2 s each on 4 vCPUs (AMD EPYC), summing to 5 s.", "HSE06+SOC single point with band energies, 7 runs (14 atoms, 16 k-points, bands at 6 k-points, light settings): 95 s to 2.9 min each on 32 vCPUs (Intel Xeon), summing to 16 min.", "BoltzTraP2, band interpolation and Boltzmann transport (14 atoms, 6 bands, 112 irreducible k-points): 5 s on 4 vCPUs (AMD EPYC).", "BoltzTraP2, band interpolation and search for valleys (14 atoms, 6 bands, 112 irreducible k-points): 5 s on 4 vCPUs (AMD EPYC).", "Together these used 11 vCPU-hours."]}}